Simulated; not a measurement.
{"formula": "Zr2Ir3Si5", "space_group": "Ibam", "property": "plasma frequency and Fermi velocity", "method": {"name": "r²SCAN", "program": "The DFT code and BoltzTraP2 26.3.1", "known_error": "In our tests on 28 metals, its plasma frequencies missed the measured ones by 13% in the median and were mostly too high, most of all in the magnets Fe and FeSn, at 1.7 and 2.6 times the measured."}, "notes": ["BoltzTraP2 interpolated the bands from 317 irreducible k-points. The sums over the Fermi surface are at 300 K, without spin–orbit coupling. The plasma frequency is Drude's, unscreened. All electrons are taken to have one mean free path λ, which isn't calculated. Correlations that make electrons heavier are left out."], "values": {"plasma_frequency_eV": 2.51, "rms_fermi_velocity_1e5_m_per_s": 4.12, "resistivity_times_mean_free_path_1e-16_ohm_m2": 34.9, "lowest_plasma_frequency_eV": 1.78, "highest_plasma_frequency_eV": 3.22, "resistivity_times_mean_free_path_along_best_axis_1e-16_ohm_m2": 22.8, "resistivity_times_mean_free_path_along_worst_axis_1e-16_ohm_m2": 76.7}, "structure": {"cell": {"a": 9.942, "b": 10.929, "c": 5.774}, "sites": [["Zr", "8j", 0.219, 0.3661, 0], ["Ir", "4a", 0, 0, 0.25], ["Ir", "8j", 0.1174, 0.6393, 0], ["Si", "4b", 0.5, 0, 0.25], ["Si", "8g", 0, 0.2284, 0.25], ["Si", "8j", 0.1562, 0.1057, 0]], "relaxed_in": "r²SCAN", "starting_structure": "a calculated one from the Alexandria database"}, "ground_state": {"method": "r²SCAN", "program": "dft", "energy_above_hull_meV_per_atom": 4, "magnetic_order": "none"}, "notes_on_the_results": {"notes": ["The plasma frequency is 3.22 eV along b, 2.32 along c and 1.78 along a, with a root mean square of 2.51. On their own k-mesh, these sums have 0.22 states per eV and atom at the Fermi level.", "The resistivity times λ is 22.8 × 10⁻¹⁶ Ω m² along b, 34.5 along c and 76.7 along a, with a harmonic mean of 34.9."]}, "run_times": {"this_property": ["r²SCAN single point with band energies, 4 runs (20 atoms, 144 k-points): from 10 s (bands at 51 k-points) to 29 s (bands at 317 k-points) on 16 vCPUs, summing to 93 s.", "r²SCAN single point with band energies (20 atoms, 144 k-points, bands at 320 k-points): 4 s on one H100 GPU.", "BoltzTraP2, band interpolation and Boltzmann transport, 3 runs (20 atoms, 7 bands): from 3 s (51 irreducible k-points) to 3 s (317 irreducible k-points) on 4 vCPUs (AMD EPYC), summing to 9 s.", "Together these used 25 vCPU-minutes and 4 s of an H100."]}}